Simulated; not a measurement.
{"formula": "HgCd7Te8", "space_group": "F-43m", "property": "Seebeck coefficient against doping and temperature", "of": {"carriers": "holes"}, "method": {"name": "Boltzmann equation at a constant relaxation time, on HSE06's bands with spin–orbit coupling, as our own script fitted them to its levels and r²SCAN's", "program": "The DFT code and BoltzTraP2 26.3.1", "known_error": "In our tests on 16 doped crystals with gaps under 1 eV in r²SCAN, it missed 66 measured coefficients by 20 μV/K in the median, and nine in ten by under 70."}, "notes": ["BoltzTraP2 interpolated the bands from 49 k-points that symmetry leaves distinct, and misses further points near the edges by about 1 meV.", "Each mass is that of one parabolic band with as many holes and the same conductivity or Seebeck coefficient.", "While one sign of carrier conducts, the coefficient depends on how the relaxation time changes with energy, and not on its length. The second set of values has scattering in proportion to the density of states, which in doped crystals missed measurements by more, nearly always falling short, and sometimes had the wrong sign.", "The highest power factor is sought among the dopings of 10¹⁷ to 10²¹ per cm³ that give the coefficient the carriers' own sign, and leave the Fermi level within 0.5 eV of the gap.", "Doping only moves the Fermi level in the static crystal's bands, which is crude at 10²¹ per cm³. Phonon drag and polarons are left out, and whether the crystal can be so doped or so heated isn't calculated.", "The remaining notes are on the crystal's structure and ground state.", "Without spin–orbit coupling, a narrow gap in r²SCAN+rVV10 of a compound of Sb, Te, Hg or Tl can be too wide as well as too narrow.", "With spin–orbit coupling a gap in r²SCAN+rVV10 is usually too narrow, so it needn't be nearer the real one than the gap without."], "caution": "Some of these results are doubtful; see the notes after them.", "structure": {"cell": {"a": 13.037}, "sites": [["Hg", "4a", 0, 0, 0], ["Cd", "4b", 0.5, 0.5, 0.5], ["Cd", "24g", 0.0003, 0.25, 0.25], ["Te", "16e", 0.375, 0.375, 0.375], ["Te", "16e", 0.8747, 0.8747, 0.8747]], "relaxed_in": "r²SCAN+rVV10", "starting_structure": "an ordered model of a disordered alloy, made by putting other elements into a structure from the Materials Project or the Crystallography Open Database and relaxing it with the learned potential PET-OMat"}, "values": {"net_doping_per_cm3": [1e+18, 1e+19, 1e+20, 1e+21], "seebeck_coefficient_microvolt_per_K": {"300 K": [458, 264, 101, 27], "600 K": [552, 355, 172, 53], "900 K": [602, 412, 222, 78]}, "seebeck_coefficient_with_scattering_by_density_of_states_microvolt_per_K": {"300 K": [404, 213, 65, 5], "600 K": [495, 299, 122, 16], "900 K": [396, 349, 164, 30]}, "conductivity_over_relaxation_time_1e18_per_ohm_m_s": {"300 K": [0.056, 0.55, 5.3, 41], "600 K": [0.052, 0.52, 5.0, 40], "900 K": [0.049, 0.49, 4.7, 38]}, "undoped_seebeck_coefficient_microvolt_per_K": {"600 K": -568, "900 K": -370}, "undoped_seebeck_coefficient_with_scattering_by_density_of_states_microvolt_per_K": {"600 K": -829, "900 K": -550}, "undoped_conductivity_over_relaxation_time_1e18_per_ohm_m_s": {"600 K": 0.0002, "900 K": 0.0092}, "undoped_carriers_of_each_sign_per_cm3": {"600 K": 630000000000000.0, "900 K": 3.2e+16}, "fermi_level_below_the_valence_band_top_eV": {"300 K": [-0.07, -0.01, 0.09, 0.39], "600 K": [-0.2, -0.08, 0.07, 0.38], "900 K": [-0.36, -0.17, 0.03, 0.36]}, "conductivity_mass_in_electron_masses": {"300 K": [0.51, 0.51, 0.54, 0.69], "600 K": [0.54, 0.54, 0.56, 0.71], "900 K": [0.58, 0.58, 0.6, 0.74]}, "seebeck_mass_in_electron_masses": {"300 K": [0.76, 0.76, 0.79, 0.9], "600 K": [0.79, 0.79, 0.81, 0.89], "900 K": [0.82, 0.82, 0.83, 0.9]}, "highest_power_factor_over_relaxation_time_1e10_W_per_m_K2_s": {"300 K": 5.5, "600 K": 16, "900 K": 28}, "doping_at_that_power_factor_per_cm3": {"300 K": 6e+19, "600 K": 2e+20, "900 K": 3e+20}, "seebeck_coefficient_at_that_power_factor_microvolt_per_K": {"300 K": 128, "600 K": 131, "900 K": 136}, "gap_of_these_bands_eV": 1.0}, "ground_state": {"method": "r²SCAN+rVV10", "program": "dft", "energy_above_hull_meV_per_atom": 2, "magnetic_order": "none"}, "notes_on_the_results": {"notes": ["The bands are r²SCAN's, corrected by a fit to HSE06's own levels at 33 k-points. Near the edges the fit misses a point that is left out of it by about 1 meV, on average.", "The bands have a gap of 1.00 eV, against a gap of 0.64 eV in r²SCAN with spin–orbit coupling.", "Within 0.3 eV of their top, the valence bands have maxima at Γ (one valley, shared by 2 bands).", "The undoped values hang on the gap, and the coefficient above all on the assumption that electrons and holes have the same relaxation time. At 600 and 900 K they hold only for a perfect crystal, since a real one's defects can outnumber so few carriers. At 600 K the coefficient can be tens of μV/K off, since the sums count no state over 18 kT from the Fermi level. At 300 K the gap is too wide for the sums to give them.", "The remaining notes are on the crystal's structure and ground state.", "The ground state's band edges weren't searched for again with spin–orbit coupling, so its gap with that may be too wide."]}, "run_times": {"this_property": ["r²SCAN single point, 2 runs (16 atoms): 5 s (16 k-points) and 16 s (4×4×4 k-mesh) on 4 vCPUs (AMD EPYC).", "r²SCAN single point with band energies (16 atoms, 4×4×4 k-mesh, bands at 20 k-points): 15 s on 16 vCPUs (AMD EPYC).", "r²SCAN single point with band energies (16 atoms, 4×4×4 k-mesh, bands at 2 k-points): 23 s on 4 vCPUs (AMD EPYC).", "r²SCAN+SOC single point with band energies, 6 runs (16 atoms, 4×4×4 k-mesh): from 27 s (bands at 3 k-points) to 81 s (bands at 33 k-points) on 16 vCPUs (AMD EPYC), summing to 4.3 min.", "Gaussian-process model of a hybrid's correction to the bands, 3 runs: 1 s each on 4 vCPUs (AMD EPYC), summing to 3 s.", "HSE06+SOC single point with band energies, 5 runs (16 atoms, 2×2×2 k-mesh, bands at 6 k-points, light settings): 3.5 to 4.6 min each on 32 vCPUs (AMD EPYC), summing to 21 min.", "BoltzTraP2, band interpolation and Boltzmann transport (16 atoms, 18 bands, 49 irreducible k-points): 3 s on 4 vCPUs (AMD EPYC).", "BoltzTraP2, band interpolation and search for valleys (16 atoms, 18 bands, 49 irreducible k-points): 2 s on 4 vCPUs (AMD EPYC).", "Together these used 12 vCPU-hours."]}}